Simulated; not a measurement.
{"formula": "Y2SiB3", "space_group": "Fmmm", "property": "orbital make-up of the electronic states", "method": {"name": "r²SCAN, with Löwdin's projections of the states", "program": "our DFT code", "known_error": "In our tests on 61 crystals, our DFT code and VASP agreed within 0.05 eV on a centre and 1 point on a share nine times in ten, but another choice of orbitals often changes a share by 10 to 60% of itself, and typically moves a centre by 0.1 eV, or by 0.3 for an early metal's d and 0.7 for a metal's p."}, "notes": ["Our DFT code projects the states on free atoms' orbitals, made orthogonal by Löwdin's method, and our own script averages over energy, so counts and shares are approximate.", "A shell's centre is the mean energy of the middle 80% of its filled states, over all its element's atoms, and its marks are the means around their 10% and 90% points. Its count includes its share of the bonds, so a formally empty shell has one too.", "Energies are from the Fermi level, and states are counted down to −17 eV. A shell may have gaps between its marks, so its centre is a mean and needn't be a level. Weight in a distant band can pull a mark far out, and the centre too.", "Densities of states are of both spins, and are converged to about 5%, except beside narrow peaks and in dips. Those at the Fermi level are averaged over about 0.1 eV, so beside a steep edge they take in its tail.", "The rest of the states lies in shells that aren't named, such as most elements' outer s, or in no orbital, as between the atoms. Most metals' empty p shells aren't projected on, so their neighbours' counts and shares take in part of that weight.", "The d shell of Y is wide enough to take in part of the neighbours' states, so its weight in the filled states and at the Fermi level can be too high."], "values": {"filled_shells": {"Y 4d": {"electrons_per_atom": 2.1, "centre_eV": -2.75, "lower_mark_eV": -8.6, "upper_mark_eV": -0.4}, "Si 3p": {"electrons_per_atom": 2.6, "centre_eV": -3.72, "lower_mark_eV": -8.0, "upper_mark_eV": -1.5}, "B 2p": {"electrons_per_atom": 2.5, "centre_eV": -3.65, "lower_mark_eV": -8.1, "upper_mark_eV": -1.3}}, "states_at_the_fermi_level_per_eV_per_atom": 0.25, "mean_states_per_eV_per_atom_in_ranges_from_the_fermi_level": {"−1.5 to 0 eV": 0.32, "−0.3 to 0 eV": 0.27, "0 to 0.3 eV": 0.21, "0 to 1.5 eV": 0.15}, "shares_at_the_fermi_level_percent": {"Y 4d": 69, "B 2p": 20, "Si 3p": 5, "the rest": 6}, "states_at_the_fermi_level_per_eV_per_atom_of_its_element": {"Y 4d": 0.51, "Si 3p": 0.082, "B 2p": 0.097}}, "structure": {"cell": {"a": 6.838, "b": 8.114, "c": 11.832}, "sites": [["Y", "8f", 0.25, 0.25, 0.25], ["Y", "8h", 0, 0.2449, 0], ["Si", "8i", 0, 0, 0.3341], ["B", "8i", 0, 0, 0.1546], ["B", "16n", 0.2315, 0, 0.0771]], "relaxed_in": "r²SCAN", "starting_structure": "a calculated one from the Alexandria database"}, "ground_state": {"method": "r²SCAN", "program": "our DFT code", "energy_above_hull_meV_per_atom": 62, "magnetic_order": "none"}, "notes_on_the_results": {"notes": ["Within 1.5 eV of the Fermi level the density of states, per eV and atom and averaged over about 0.1 eV, is highest (0.45) at the lower end of that range. Within 1.5 eV of the Fermi level it is lowest (0.080) at +0.90 eV."]}, "run_times": {"this_property": ["Our DFT code, r²SCAN single point with density of states (12 atoms, 8×8×8 k-mesh, 14×14×14 k-mesh for the density of states): 22 s on 16 vCPUs (AMD EPYC)."]}}